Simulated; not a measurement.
{"subject": "A step of wet etching: the Si–Ge bond of Si(GeH₃)(SiH₃)(OH)–GeH₃, attacked in water by H₂O₂, as an oxidant, with 3 further water molecules", "context": "The cluster is a free molecule that stands for one site of SiGe, with no lattice to hold it. The etchant is met in peroxide baths. Clusters and etchants are crossed systematically, so this needn't be a workable etch, and one step's rate isn't a film's etch rate.", "cluster_smiles": "O[Si:1]([SiH3])([GeH3])[GeH3:2]", "etchant_smiles": "[OH:3][OH:4]", "numbered_atoms": "1 is the centre, 2 leaves it, and 3 or an atom like it attacks, and parts from 4. Protons on N, O, S and halogens are free to move, so the names are of the starting forms.", "total_charge": 0, "method": {"search": "A learned potential (OrbMol-v2), with a correction for the solvent that we fitted to DFT, searched at random for the complexes, intermediates and saddles, with protons passing directly or by way of the other molecules. It kept only paths on which the named etchant breaks the named bond, though a water may bind the centre too, and which leave the cluster's other bonds whole. So an attack by another of the molecules, on another bond or on a capping group may be faster. Most of that search ran on a quicker network that we taught to copy the potential, which then refined the lowest. All structures are closed shells, so no path by way of radicals, or of the solid's own electrons and holes, was searched.", "structures_and_vibrations": "B3LYP-D4 in PySCF, in a C-PCM continuum of water with SMD's radii (but at least 2 Å for metals), then converged the lowest candidates, followed each saddle downhill to both its ends by relaxations in short steps, and gave the vibrations, by differences of its forces. Its basis is def2-SVP on H to F, and def2-TZVP on heavier atoms without the main groups' f functions, with diffuse functions on N, chalcogens and halogens. Every structure, vibration and energy here is from DFT or beyond. ", "energies": "Final energies are single points by PySCF, in the def2-TZVPD basis with density fitting, in SMD's continuum of water at 25 °C, with SMD18's radii for Br and I and at least 2 Å for each metal. Elements past Kr have def2's scalar-relativistic core potentials, and there is no other relativity, no spin–orbit coupling and no counterpoise correction. The second continuum is C-PCM, with 1.2 times the van der Waals radii (1.32 Å for H, and at least 2.4 Å for metals) and no surface tensions. The values in a vacuum are on the same structures. There most ions with two or more negative charges don't bind their last electrons, which only the basis holds in. CCSD(T) is a composite estimate of its basis limit in a vacuum, with ωB97M-V's solvation energy added: Hartree–Fock in quadruple zeta, MP2's correlation extrapolated from triple and quadruple zeta (both by PySCF), and Psi4's DLPNO-CCSD(T) less its local MP2 in triple zeta, with its normal cut-offs, but for a tight one on pairs and looser ones on triples. The bases are jun-cc-pV(n+d)Z for H, B to F and Al to Cl, cc-pwCVnZ for the d block, and aug-cc-pwCVnZ less its highest diffuse shell for the heavier p block, with core potentials from Cu on. The d block's outer cores and the heavier p block's d shells are correlated, and other cores are frozen. On 14 small reactions of ours, the local approximation was 0.014 eV (0.6% of their mean size) from canonical CCSD(T) on average, and at most 0.04 eV (3%), and bound every complex a little too weakly.", "charges_and_bond_orders": "Charges, Wiberg's bond orders (both in intrinsic atomic orbitals) and frontier levels are ωB97M-V's in SMD. Atoms are numbered by their lines in that point's own structure, and angles are in degrees.", "free_energies": "A free energy adds to each method's energy the zero-point and thermal terms of a rigid rotor and harmonic oscillator, with Grimme's free-rotor entropy for soft modes, at 1 mol/L. Each state is the lowest arrangement that was found for it, with no symmetry number or entropy of conformers, so values are for one bond. Changes of conformer and of hydrogen bonds, the moves of protons away from an intermediate's centre or within the reactants' and products' complexes, and a metal's uptake of water are all taken to be fast.", "barriers_and_rates": "The barrier is the largest rise in free energy along the path, from the separate reactants, their complex, or any intermediate that is reached before that rise's top. B3LYP-D4, with estimated thermal terms, judges which minima off the path are so reached. But where such a minimum seemed deep enough to raise the barrier, and its way in lay within about 30 kJ/mol of that top, ωB97M-V at 25 °C settles it for all methods. Every method's barrier is along the path that is lowest by ωB97M-V, which needn't be its own lowest. Rates are Eyring's, with no tunnelling or recrossing. The continuum is that of pure water at 25 °C at every temperature, which is a rough stand-in for a hot or concentrated bath, and its own entropy is counted in the energy. Bringing molecules together costs a gas's entropy here, so a barrier from the separate reactants probably grows too fast with temperature, by roughly 15 kJ/mol in 100 K, and these rates give no reliable activation energy."}, "known_errors": "These calculations missed their check against measurements, in every method. On 31 measured rates of molecules in water, ωB97M-V's barriers are 13 kJ/mol (17%) off on average, which is over a hundredfold in rate. It orders 49 of 53 clearly different pairs of molecules' rates rightly, but its differences are about as far off as the measured ones are large. Against 19 etch rates of Si, Ge and their compounds, each taken as one site's barrier, it's 27 kJ/mol (30%) off, and orders only 16 of 21 clear pairs rightly, so it doesn't predict selectivities. Its 22 activation energies are 30 kJ/mol (51%) too low on average. No molecule tested an oxidation, fluoride's attack on Si, or any bond of Si or Ge but Si–O, and nothing tested HfO₂, ZrO₂, a low-k film or any III–V compound but AlN. For bonds of Ge, ωB97M-V rightly makes SiGe slower than Si in TMAH, but with a barrier 40 kJ/mol (46%) too high. That of Ge in H₂O₂ is 57 (83%) too high, which wrongly makes it slower than Si there, though it really etches far faster. In our oxidations by peroxides, ωB97M-V is on average 14 kJ/mol (about 12% of the barrier) above CCSD(T) at 100 highest saddles whose O–O is over 1.7 Å, by up to 49, but on average level with it at 292 shorter ones. So a barrier with a long O–O is probably too high, and its choice between two mechanisms with unlike O–O lengths is unreliable. The products' complex is the lowest oxidised form that was found, which may lie further steps beyond the last saddle. In our own tests, three new searches in place of the one, with an earlier and less thorough way of following them up, moved 102 barriers by 4 kJ/mol (6%) on average, 13 of them by over 10, and by at most 26. Converging and vibrating the structures again in a triple-zeta basis on every atom moved 21 smaller cases' barriers by 1.2 kJ/mol (1.4%) on average, and by at most 4. The forces leave out the grid's response. Adding it, on a finer grid, moved 34 structures' free energies by 0.3 kJ/mol on average (0.4% of a typical barrier), and by at most 3.", "separate_reactants": {"about": "The zero of every level is the cluster alone at 1 mol/L, and the etchant together with its waters at 1 mol/L, each in the continuum.", "cluster": {"centre": "Si2", "centre's_charge": 0.59, "centre's_neighbours": [{"atoms": "Si2–Ge5", "group": "GeH₃, which leaves", "length_ang": 2.4, "bond_order": 0.94, "charge": 0.19}, {"atoms": "Si2–O1", "group": "OH", "length_ang": 1.681, "bond_order": 0.74, "charge": -0.9, "hydrogen_bonds_accepted": 0, "angle_from_the_leaving_atom": 111}, {"atoms": "Si2–Si3", "group": "SiH₃", "length_ang": 2.346, "bond_order": 0.97, "charge": 0.39, "angle_from_the_leaving_atom": 110}, {"atoms": "Si2–Ge4", "group": "GeH₃", "length_ang": 2.4, "bond_order": 0.94, "charge": 0.19, "angle_from_the_leaving_atom": 109}], "highest_filled_eV": -9.068, "lowest_empty_eV": 0.81}, "etchant_with_its_waters": {"molecules": "H₂O₂ + 3 H₂O", "highest_filled_eV": -10.452}}, "mechanism": "oxidation in several steps", "lowest_path_found": [{"point": "the reactants' complex", "molecules": "Ge₂Si₂H₁₀O + H₂O₂ + 3 H₂O", "free_energy_at_25_C_kJ_per_mol": {"ωB97M-V": 19.6, "PBE0-D3(BJ)": 13.7, "r²SCAN-D4": 15.0, "LC-ωPBE-D3(BJ)": 18.4, "ωB97M-V in C-PCM": 27.8}, "energy_without_thermal_terms_by_ωB97M-V_kJ_per_mol": -37.0, "centre": "Si2", "centre's_charge": 0.58, "centre's_neighbours": [{"atoms": "Si2–Ge5", "group": "GeH₃, which leaves", "length_ang": 2.401, "bond_order": 0.94, "charge": 0.19}, {"atoms": "Si2–O1", "group": "OH", "length_ang": 1.676, "bond_order": 0.74, "charge": -0.88, "hydrogen_bonds_accepted": 1, "angle_from_the_leaving_atom": 111}, {"atoms": "Si2–Si3", "group": "SiH₃", "length_ang": 2.354, "bond_order": 0.96, "charge": 0.37, "angle_from_the_leaving_atom": 108}, {"atoms": "Si2–Ge4", "group": "GeH₃", "length_ang": 2.394, "bond_order": 0.97, "charge": 0.23, "angle_from_the_leaving_atom": 111}], "imaginary_modes_counted_as_real_per_cm": ["11i"]}, {"point": "saddle 1", "what": "Between the two ends of its descents, Si2–O7 forms and H23 moves from O7 to O8.", "unstable_mode_per_cm": "430i", "that_mode_mostly_changes": ["O7–H23", "O8–H23"], "free_energy_at_25_C_kJ_per_mol": {"ωB97M-V": 71.7, "PBE0-D3(BJ)": 67.9, "r²SCAN-D4": 56.3, "LC-ωPBE-D3(BJ)": 76.1, "ωB97M-V in C-PCM": 74.2}, "energy_without_thermal_terms_by_ωB97M-V_kJ_per_mol": 19.0, "note": "By ωB97M-V, with the thermal terms, it lies under a neighbouring minimum, and so is no barrier from that side.", "centre": "Si2", "centre's_charge": 0.71, "centre's_neighbours": [{"atoms": "Si2–Ge5", "group": "GeH₃, which leaves", "length_ang": 2.504, "bond_order": 0.79, "charge": 0.03}, {"atoms": "Si2–O1", "group": "OH", "length_ang": 1.719, "bond_order": 0.66, "charge": -0.85, "hydrogen_bonds_accepted": 1, "angle_from_the_leaving_atom": 94}, {"atoms": "Si2–Si3", "group": "SiH₃", "length_ang": 2.348, "bond_order": 0.94, "charge": 0.35, "angle_from_the_leaving_atom": 96}, {"atoms": "Si2–Ge4", "group": "GeH₃", "length_ang": 2.409, "bond_order": 0.91, "charge": 0.17, "angle_from_the_leaving_atom": 94}, {"atoms": "Si2–O7", "group": "O(O)", "length_ang": 2.012, "bond_order": 0.32, "charge": -0.47, "hydrogen_bonds_accepted": 1, "angle_from_the_leaving_atom": 174}], "other_changing_bonds": [{"atoms": "O7–H23", "length_ang": 1.272, "bond_order": 0.36}, {"atoms": "O8–H23", "length_ang": 1.155, "bond_order": 0.48}]}, {"point": "intermediate 1", "what": "an adduct", "molecules": "Ge₂Si₂H₁₁O₃⁻ + H₃O⁺ + 2 H₂O", "free_energy_at_25_C_kJ_per_mol": {"ωB97M-V": 77.6, "PBE0-D3(BJ)": 73.5, "r²SCAN-D4": 61.2, "LC-ωPBE-D3(BJ)": 84.9, "ωB97M-V in C-PCM": 82.5}, "energy_without_thermal_terms_by_ωB97M-V_kJ_per_mol": 16.9, "centre": "Si2", "centre's_charge": 0.77, "centre's_neighbours": [{"atoms": "Si2–Ge5", "group": "GeH₃, which leaves", "length_ang": 2.541, "bond_order": 0.74, "charge": -0.0}, {"atoms": "Si2–O1", "group": "OH", "length_ang": 1.726, "bond_order": 0.65, "charge": -0.85, "hydrogen_bonds_accepted": 1, "angle_from_the_leaving_atom": 92}, {"atoms": "Si2–Si3", "group": "SiH₃", "length_ang": 2.35, "bond_order": 0.93, "charge": 0.33, "angle_from_the_leaving_atom": 93}, {"atoms": "Si2–Ge4", "group": "GeH₃", "length_ang": 2.416, "bond_order": 0.89, "charge": 0.16, "angle_from_the_leaving_atom": 91}, {"atoms": "Si2–O7", "group": "O(O)", "length_ang": 1.889, "bond_order": 0.41, "charge": -0.51, "hydrogen_bonds_accepted": 1, "angle_from_the_leaving_atom": 172}]}, {"point": "saddle 2", "what": "Between the two ends of its descents, Ge5–O6 forms, Si2–Ge5 breaks, O6–O7 breaks, H11 moves from O1 to O7, H24 moves from O8 to O1, H26 moves from O9 to O10 and H27 moves from O10 to O8.", "unstable_mode_per_cm": "169i", "that_mode_mostly_changes": ["O10–H26", "O9–H26"], "free_energy_at_25_C_kJ_per_mol": {"ωB97M-V": 95.3, "PBE0-D3(BJ)": 83.5, "r²SCAN-D4": 60.1, "LC-ωPBE-D3(BJ)": 108.9, "ωB97M-V in C-PCM": 97.5}, "energy_without_thermal_terms_by_ωB97M-V_kJ_per_mol": 42.5, "centre": "Si2", "centre's_charge": 0.83, "centre's_neighbours": [{"atoms": "Si2–Ge5", "group": "GeH₃, which leaves", "length_ang": 2.59, "bond_order": 0.64, "charge": 0.03}, {"atoms": "Si2–O1", "group": "OH", "length_ang": 1.746, "bond_order": 0.57, "charge": -0.9, "hydrogen_bonds_accepted": 1, "angle_from_the_leaving_atom": 164}, {"atoms": "Si2–Si3", "group": "SiH₃", "length_ang": 2.363, "bond_order": 0.91, "charge": 0.3, "angle_from_the_leaving_atom": 89}, {"atoms": "Si2–Ge4", "group": "GeH₃", "length_ang": 2.401, "bond_order": 0.91, "charge": 0.16, "angle_from_the_leaving_atom": 92}, {"atoms": "Si2–O6", "group": "O(O)", "length_ang": 1.781, "bond_order": 0.56, "charge": -0.52, "hydrogen_bonds_accepted": 1, "angle_from_the_leaving_atom": 73}], "other_changing_bonds": [{"atoms": "Ge5–O6", "length_ang": 2.688, "bond_order": 0.1}, {"atoms": "O6–O7", "length_ang": 1.535, "bond_order": 0.9}, {"atoms": "O8–H27", "length_ang": 1.601, "bond_order": 0.16}, {"atoms": "O9–H26", "length_ang": 1.143, "bond_order": 0.48}, {"atoms": "O10–H26", "length_ang": 1.283, "bond_order": 0.35}]}, {"point": "the products' complex", "molecules": "Ge₂Si₂H₁₀O₂ + 4 H₂O", "free_energy_at_25_C_kJ_per_mol": {"ωB97M-V": -429.2, "PBE0-D3(BJ)": -412.9, "r²SCAN-D4": -423.8, "LC-ωPBE-D3(BJ)": -423.4, "ωB97M-V in C-PCM": -427.4}, "energy_without_thermal_terms_by_ωB97M-V_kJ_per_mol": -487.6, "centre": "Si2", "centre's_charge": 1.1, "centre's_neighbours": [{"atoms": "Si2–Ge5", "group": "GeH₃(O), which leaves", "length_ang": 3.208, "bond_order": 0, "charge": 0.82}, {"atoms": "Si2–O1", "group": "OH", "length_ang": 1.656, "bond_order": 0.78, "charge": -0.89, "hydrogen_bonds_accepted": 1}, {"atoms": "Si2–Si3", "group": "SiH₃", "length_ang": 2.35, "bond_order": 0.93, "charge": 0.33}, {"atoms": "Si2–Ge4", "group": "GeH₃", "length_ang": 2.403, "bond_order": 0.91, "charge": 0.14}, {"atoms": "Si2–O7", "group": "O(Ge)", "length_ang": 1.653, "bond_order": 0.73, "charge": -0.96, "hydrogen_bonds_accepted": 1}]}], "barrier": {"at_25_C_kJ_per_mol": {"ωB97M-V": 95.3, "PBE0-D3(BJ)": 83.5, "r²SCAN-D4": 61.2, "LC-ωPBE-D3(BJ)": 108.9, "ωB97M-V in C-PCM": 97.5}, "range_over_the_methods_kJ_per_mol": 47.7, "that_range_as_percent_of_ωB97M-V's_barrier": 50, "by_ωB97M-V_it_runs": "from the separate reactants to saddle 2", "its_parts_by_ωB97M-V_kJ_per_mol": {"energy_in_a_vacuum": 7.8, "the_continuum": 34.7, "zero_point_energy": -4.9, "thermal_enthalpy": -3.2, "minus_T_times_entropy": 60.8}, "the_same_rise_by_the_structures'_B3LYP-D4_kJ_per_mol": 94.9}, "rates": [{"celsius": 25, "barrier_by_ωB97M-V_kJ_per_mol": 95.3, "log10_of_the_rate_per_second_with_1_mol_per_L_of_etchant": {"ωB97M-V": -3.9, "PBE0-D3(BJ)": -1.8, "r²SCAN-D4": 2.1, "LC-ωPBE-D3(BJ)": -6.3, "ωB97M-V in C-PCM": -4.3}, "log10_of_the_dilute_rate_constant_from_the_separate_reactants_by_ωB97M-V_L_per_mol_s": -3.9}, {"celsius": 80, "barrier_by_ωB97M-V_kJ_per_mol": 107.0, "log10_of_the_rate_per_second_with_1_mol_per_L_of_etchant": {"ωB97M-V": -3.0, "PBE0-D3(BJ)": -1.2, "r²SCAN-D4": 2.2, "LC-ωPBE-D3(BJ)": -5.0, "ωB97M-V in C-PCM": -3.3}}], "net_reaction": {"about": "That bond's reaction with the neutral reagent, between separate molecules in the continuum with no explicit water, each at 1 mol/L but for water, which is pure. The path's own products may differ from these, as by taking up water. Against eight measured equilibria, ωB97M-V's net reactions are 28 kJ/mol (109%) too favourable for the four in which HF replaces a borate's OH, and 6 (47%) off on average for the rest.", "smiles": "OO + O[Si]([SiH3])([GeH3])[GeH3] >> O + O[Si]([SiH3])([GeH3])[O][GeH3]", "free_energy_at_25_C_kJ_per_mol": {"ωB97M-V": -444.9, "PBE0-D3(BJ)": -422.3, "r²SCAN-D4": -433.7, "LC-ωPBE-D3(BJ)": -438.1, "CCSD(T)": -450.2, "ωB97M-V in C-PCM": -442.2}, "energy_without_thermal_terms_by_ωB97M-V_kJ_per_mol": -458.8}, "other_saddles_or_held_points": {"about": "These are the structures' own B3LYP-D4 energies, with no thermal terms, above the reactants' complex. None is on the paths above.", "list": [{"between": ["the products' complex", "an adduct"], "is_a_saddle": true, "energy_kJ_per_mol": 70.4, "changing_bonds_ang": ["O–H 1.02", "Si–Ge 2.56", "Ge–O 2.58", "O–O 1.62", "O–H 1.56"]}, {"between": ["the reactants' complex", "an adduct"], "is_a_saddle": true, "energy_kJ_per_mol": 105.0, "changing_bonds_ang": ["O–H 1.07", "Si–O 2.45", "O–H 1.57", "O–H 1.02", "O–H 1.41"]}]}, "starts_in_the_search": 8850, "series": ["Si(OH)–GeH₃, with SiH₃ or GeH₃ on the centre, in which what changes is the number of GeH₃ groups on the centre", "Si(GeH₃)(SiH₃)(OH)–GeH₃ with each etchant"], "structures_ang": {"the separate cluster": ["O -1.210 1.393 1.135", "Si -0.273 0.333 0.229", "Si 0.037 1.386 -1.844", "Ge -1.386 -1.772 -0.071", "Ge 1.848 -0.059 1.283", "H -1.451 1.127 2.036", "H 0.862 0.504 -2.712", "H 0.740 2.688 -1.684", "H -1.265 1.635 -2.519", "H -1.662 -2.449 1.289", "H -2.736 -1.600 -0.801", "H -0.504 -2.723 -0.908", "H 2.630 1.258 1.482", "H 1.662 -0.716 2.669", "H 2.707 -1.005 0.417"], "the reactants' complex": ["O -1.293 0.508 0.340", "Si 0.095 0.344 1.264", "Si 0.205 2.063 2.868", "Ge -0.049 -1.767 2.385", "Ge 2.069 0.481 -0.095", "O -2.204 -1.429 -1.286", "O -1.221 -1.475 -2.338", "O 0.634 -3.117 -1.302", "O -1.260 2.608 -1.263", "O -0.208 0.971 -3.153", "H -1.357 1.338 -0.220", "H -0.992 2.045 3.752", "H 1.417 1.884 3.713", "H 0.282 3.399 2.217", "H 1.320 -2.126 2.997", "H -0.465 -2.902 1.426", "H -1.088 -1.713 3.525", "H 3.325 0.362 0.795", "H 2.135 1.839 -0.829", "H 2.146 -0.626 -1.169", "H -1.861 -0.712 -0.684", "H -0.529 -2.099 -1.973", "H 0.314 -3.393 -0.427", "H 1.389 -2.538 -1.106", "H -2.128 2.924 -1.556", "H -0.891 2.095 -2.029", "H -0.537 0.095 -2.839", "H 0.751 0.941 -3.013"], "saddle 1": ["O -1.054 -1.352 -0.767", "Si 0.034 -0.078 -1.154", "Si 1.691 -0.434 -2.779", "Ge 0.291 1.857 0.258", "Ge -1.575 1.064 -2.696", "O 1.302 -2.431 -0.066", "O 1.173 -1.012 0.217", "O 0.409 -1.106 2.515", "O -2.100 -1.366 1.789", "O 0.899 1.078 3.931", "H -1.774 -1.491 -1.401", "H 3.010 -0.900 -2.268", "H 1.916 0.844 -3.510", "H 1.224 -1.429 -3.788", "H -0.906 1.977 1.230", "H 0.280 3.123 -0.630", "H 1.581 1.908 1.111", "H -2.787 1.729 -1.974", "H -2.239 0.142 -3.765", "H -0.945 2.222 -3.523", "H 0.374 -2.664 -0.280", "H 1.587 0.941 4.602", "H 0.805 -1.011 1.434", "H 0.604 -0.272 3.038", "H -2.639 -0.569 1.909", "H -1.834 -1.356 0.838", "H -0.589 -1.170 2.394", "H 1.262 1.757 3.338"], "intermediate 1": ["O -0.442 -1.529 -1.012", "Si 0.463 -0.060 -1.034", "Si 2.480 0.017 -2.237", "Ge -0.073 1.885 0.295", "Ge -0.907 0.843 -2.974", "O 1.773 -2.091 0.383", "O 1.263 -0.730 0.541", "O -0.179 -1.097 2.573", "O -2.145 -1.864 1.113", "O -0.667 1.043 3.960", "H -0.892 -1.759 -1.839", "H 3.710 -0.323 -1.468", "H 2.659 1.396 -2.773", "H 2.432 -0.894 -3.418", "H 0.807 2.162 1.541", "H -1.536 1.806 0.796", "H 0.015 3.141 -0.606", "H -0.278 2.058 -3.723", "H -2.329 1.359 -2.586", "H -1.205 -0.179 -4.121", "H 1.011 -2.527 -0.054", "H -0.287 1.812 3.502", "H -0.359 -0.251 3.107", "H 0.460 -0.874 1.774", "H -1.046 -1.386 2.109", "H -1.628 -1.764 0.275", "H -2.869 -1.220 1.046", "H -0.232 1.027 4.828"], "saddle 2": ["O -0.826 -1.750 0.225", "Si 0.610 -0.769 0.384", "Si -0.238 0.471 2.208", "Ge 2.223 -2.420 1.046", "Ge 2.457 1.017 0.060", "O 0.652 -0.385 -1.354", "O -0.215 -1.251 -2.278", "O -3.160 -0.406 0.180", "O -0.475 1.870 -2.006", "O -2.646 1.908 -0.924", "H -0.892 -2.152 -0.661", "H -0.764 1.788 1.744", "H 0.858 0.769 3.171", "H -1.339 -0.176 2.982", "H 1.607 -3.653 1.758", "H 2.996 -2.970 -0.180", "H 3.291 -1.840 2.005", "H 3.148 1.353 1.420", "H 2.040 2.421 -0.488", "H 3.646 0.601 -0.862", "H -0.003 1.007 -1.761", "H 0.486 -1.685 -2.797", "H -3.520 -0.355 1.078", "H -2.319 -0.934 0.253", "H 0.070 2.586 -1.634", "H -1.497 1.885 -1.495", "H -2.852 1.020 -0.482", "H -3.338 2.051 -1.590"], "the products' complex": ["O 0.527 0.410 -1.392", "Si 0.375 -0.995 -0.528", "Si -0.650 -2.538 -1.974", "Ge 2.545 -1.669 0.254", "Ge -0.930 -1.605 2.337", "O -1.717 1.836 -2.148", "O -0.613 -0.716 0.767", "O 1.949 2.270 -0.157", "O 0.018 3.205 1.506", "O -2.063 1.678 0.626", "H -0.914 1.285 -1.998", "H -0.937 -3.804 -1.248", "H -1.936 -1.994 -2.491", "H 0.228 -2.854 -3.133", "H 3.180 -0.560 1.125", "H 2.477 -2.955 1.107", "H 3.499 -1.942 -0.929", "H -2.059 -0.796 2.983", "H 0.382 -1.561 3.131", "H -1.346 -3.033 1.958", "H -2.319 1.269 -2.654", "H -1.610 0.811 0.717", "H 2.604 1.810 0.392", "H 1.083 1.132 -0.969", "H -0.193 4.142 1.382", "H 1.292 2.650 0.485", "H -2.085 1.815 -0.348", "H -0.787 2.711 1.196"]}, "run_times": ["search by a learned potential (OrbMol-v2) plus a model of solvation (28 atoms): 608 s on 32 vCPUs (AMD EPYC).", "convergence of saddles, with the descents to their ends, by B3LYP-D4 in C-PCM water, in PySCF, 5 runs (28 atoms): 645 to 3,188 s each on 16 vCPUs (AMD EPYC, Intel Xeon).", "relaxation of the lowest candidates by B3LYP-D4 in C-PCM water, in PySCF, 3 runs (28 atoms): 561 to 798 s each on 16 vCPUs (AMD EPYC, Intel Xeon).", "vibrations by B3LYP-D4 in C-PCM water, in PySCF, 5 runs (28 atoms): 602 to 849 s each on 32 vCPUs (AMD EPYC, Intel Xeon).", "def2-TZVPD single points in PySCF, in four functionals in SMD water, and in ωB97M-V also in C-PCM and a vacuum, 9 runs (28 atoms): 573 to 725 s each on 8 vCPUs (AMD EPYC, Intel Xeon).", "search by a learned potential (OrbMol-v2) plus a model of solvation, 3 runs (13 to 16 atoms): 99 to 121 s each on 16 vCPUs (AMD EPYC).", "relaxation of the lowest candidates by B3LYP-D4 in C-PCM water, in PySCF, 2 runs (15 to 16 atoms): 229 to 243 s each on 8 vCPUs (AMD EPYC, Intel Xeon).", "vibrations by B3LYP-D4 in C-PCM water, in PySCF, 2 runs (15 to 16 atoms): 179 to 268 s each on 16 vCPUs (AMD EPYC, Intel Xeon).", "relaxation of the lowest candidates by B3LYP-D4 in C-PCM water, in PySCF, 3 runs (3 to 13 atoms): 17 to 130 s each on 4 vCPUs (AMD EPYC).", "vibrations by B3LYP-D4 in C-PCM water, in PySCF, 3 runs (3 to 13 atoms): 7 to 184 s each on 4 vCPUs (AMD EPYC, Intel Xeon).", "search by a learned potential (OrbMol-v2) plus a model of solvation, 2 runs (3 to 4 atoms): 10 to 60 s each on 4 vCPUs (AMD EPYC).", "def2-TZVPD single points in PySCF, in four functionals in SMD water, and in ωB97M-V also in C-PCM and a vacuum, 5 runs (3 to 16 atoms): 18 to 306 s each on 4 vCPUs (AMD EPYC, Intel Xeon)."]}